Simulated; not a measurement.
{"formula": "C2H6S2", "space_group": "P2_1/c", "property": "refractive index and optical absorption", "method": {"name": "r²SCAN+rVV10 by independent particles, moved to HSE06's gap, without excitons, local fields, phonons or spin–orbit coupling", "program": "dft", "known_error": "In our tests on three crystals of molecules or rare-gas atoms the refractive index was 6 to 9% too high, partly because their relaxed cells are denser than the measured ones."}, "notes": ["Local fields, which are strong in a molecule or a molecular ion, would lower the index most along its bonds, and can halve the birefringence.", "The onsets rest on HSE06's gap, which is too narrow in such crystals, and leave out excitons, which lower a real edge and so take back much of that error, or reverse it. In our two tests, that gap lay 0.3 and 0.4 eV above the measured edge of absorption.", "Coordinates of k are in the reciprocal axes of the conventional cell.", "The remaining notes are on the crystal's structure and ground state.", "In a crystal of molecules, the gap in r²SCAN+rVV10 was typically 35 to 45% narrower than by G₀W₀ in our tests."], "values": {"refractive_index_at_long_wavelengths": 1.76, "electronic_permittivity": 3.11, "refractive_index_at_589_nm": 1.79, "refractive_index_at_589_nm_by_polarisation": {"at 11° from a": 1.7, "along b": 1.82, "at 17° from c": 1.86}, "birefringence_at_long_wavelengths": 0.142, "birefringence_at_589_nm": 0.157, "abbe_number": 36, "onset_of_direct_absorption_at_1_per_μm_eV": 5.08, "onset_above_band_gap_eV": 0.2, "onset_of_direct_absorption_at_10_per_μm_eV": 5.34, "direct_absorption_at_589_nm_per_μm": 0, "efficiency_of_an_ideal_solar_cell_0.5_μm_thick_by_direct_absorption_percent": 0.0}, "structure": {"cell": {"a": 8.393, "b": 6.373, "c": 8.302, "beta": 95.22}, "sites": [["C", "4e", 0.0866, 0.0588, 0.1945], ["C", "4e", 0.3653, 0.7111, 0.4581], ["H", "4e", 0.0189, 0.5593, 0.2381], ["H", "4e", 0.0724, 0.1739, 0.0967], ["H", "4e", 0.1044, 0.5961, 0.6435], ["H", "4e", 0.2879, 0.617, 0.3738], ["H", "4e", 0.3939, 0.6214, 0.5692], ["H", "4e", 0.4753, 0.7464, 0.9059], ["S", "4e", 0.2609, 0.1409, 0.3238], ["S", "4e", 0.2646, 0.554, 0.0182]], "relaxed_in": "r²SCAN+rVV10", "starting_structure": "a calculated one from the Materials Project"}, "ground_state": {"method": "r²SCAN+rVV10", "program": "dft", "energy_above_hull_meV_per_atom": 49, "magnetic_order": "none"}, "notes_on_the_results": {"notes": ["Every transition is moved up by 0.95 eV, which makes the least direct gap 4.92 eV, as in HSE06. The band gap in HSE06 is 4.88 eV, and without phonons nothing is absorbed between the two.", "The transition across r²SCAN+rVV10's least direct gap, at the zone-boundary point k = (0.5, 0, 0), is forbidden or nearly so: its Kane energy 2|p|²/m is under 0.01 eV. The first transition at that point whose mean Kane energy is 1 eV or more lies 1.93 eV higher.", "The polarisations' onsets lie close together: their spread, from where one reaches 1 per μm to where all do, is 0.04 eV.", "Up to 12 eV, the mean ε₂, smoothed by 0.1 eV, has peaks of 1.2 at 5.6 eV, 5.4 at 7.7 eV, 4.9 at 10.4 eV and 4.5 at 11.3 eV."]}, "run_times": {"this_property": ["HSE06 single point with band energies (40 atoms, 18 k-points, bands at 7 k-points): 35 s on 16 vCPUs (Intel Xeon).", "r²SCAN+rVV10 single point with independent-particle optics (40 atoms, 48 k-points, 24-point k-mesh for the optics, 155 bands, k·p interpolation between the k-points): 40 s on 16 vCPUs (Intel Xeon).", "r²SCAN+rVV10 single point with independent-particle optics (40 atoms, 48 k-points, 1 k-point for the optics, 63 empty bands): 19 s on 16 vCPUs (Intel Xeon).", "Together these used 25 vCPU-minutes."]}}